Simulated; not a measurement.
{"formula": "Y2CoPdGe4", "space_group": "Amm2", "property": "electric field gradients and quadrupole couplings", "method": {"name": "r²SCAN", "program": "our DFT code", "known_error": "In our tests on 74 crystals, 83 quadrupole couplings of various elements lay typically 10% from the measured ones, and within 25% four times in five, though small ones can be far off."}, "notes": ["The gradients are for atoms at rest. Vzz is the tensor's principal value of largest size. A coupling is the size of eQVzz/h, for the isotope's tabulated quadrupole moment Q (Stone, IAEA, INDC(NDS)-0833, 2021). A site's number counts its element's sites in the structure's order.", "The gradient at Pd is what is left of large parts that cancel. In our repeats of gradients over 0.3 × 10²¹ V/m² that passed our other checks, our DFT code's and VASP's sizes differed by over a quarter at 3 of 36 sites of Pd and 12 of 55 of Pt.", "The remaining notes are on the crystal's structure and ground state.", "r²SCAN puts the magnetic metals Cr, Fe and Co too low in energy beside many of their compounds, so one that has been made can seem unstable, most of all where that element is among its competing phases."], "caution": "Some of these results are doubtful; see the notes after them.", "values": {"sites": {"Y1": {"Vzz_1e21_V_per_m2": 2.5, "asymmetry": 0.27}, "Y2": {"Vzz_1e21_V_per_m2": 2.22, "asymmetry": 0.59}, "Co": {"Vzz_1e21_V_per_m2": -0.39, "asymmetry": 0.21, "Vzz_axis": "along c (towards a neighbouring Ge)", "isotope": "59Co", "quadrupole_coupling_size_MHz": 3.92, "highest_NQR_line_MHz": 0.837}, "Pd": {"Vzz_1e21_V_per_m2": -2.88, "asymmetry": 0.01, "isotope": "105Pd", "quadrupole_coupling_size_MHz": 45.9, "highest_NQR_line_MHz": 13.8}, "Ge1": {"Vzz_1e21_V_per_m2": 10.4, "asymmetry": 0.22, "isotope": "73Ge", "quadrupole_coupling_size_MHz": 49.1, "highest_NQR_line_MHz": 8.14}, "Ge2": {"Vzz_1e21_V_per_m2": 9.18, "asymmetry": 0.74, "isotope": "73Ge", "quadrupole_coupling_size_MHz": 43.5, "highest_NQR_line_MHz": 6.93}, "Ge3": {"Vzz_1e21_V_per_m2": 9.45, "asymmetry": 0.33, "isotope": "73Ge", "quadrupole_coupling_size_MHz": 44.8, "highest_NQR_line_MHz": 7.4}, "Ge4": {"Vzz_1e21_V_per_m2": 9.31, "asymmetry": 0.23, "isotope": "73Ge", "quadrupole_coupling_size_MHz": 44.1, "highest_NQR_line_MHz": 7.32}}}, "structure": {"cell": {"a": 4.249, "b": 4.144, "c": 16.777}, "sites": [["Y", "2a", 0, 0, 0], ["Y", "2b", 0.5, 0, 0.2137], ["Co", "2a", 0, 0, 0.7874], ["Pd", "2b", 0.5, 0, 0.4307], ["Ge", "2a", 0, 0, 0.3511], ["Ge", "2a", 0, 0, 0.6525], ["Ge", "2b", 0.5, 0, 0.5737], ["Ge", "2b", 0.5, 0, 0.847]], "relaxed_in": "r²SCAN", "starting_structure": "a calculated one from the Open Quantum Materials Database"}, "ground_state": {"method": "r²SCAN", "program": "our DFT code", "energy_above_hull_meV_per_atom": 30, "magnetic_order": "none"}, "notes_on_the_results": {"notes": ["At Co, a coarser mesh of k-points changes the gradient by 13%.", "By Löwdin's projections, Co's d orbitals hold 8.05 electrons, and dxy + dx²−y² − (dxz + dyz)/2 − dz² is −0.04, with z along the axis of Vzz. These counts move charge from anions to cations, so they compare only between sites with like neighbours, and to about 0.03 electron. A positive imbalance makes Vzz more positive, but uneven p orbitals, which aren't counted, often outweigh it.", "At Y1, Y2, Pd, Ge1, Ge2, Ge3 and Ge4, a coarser mesh of k-points may change the gradient by up to a quarter, or by 0.04 × 10²¹ V/m² where it is small."]}, "run_times": {"this_property": ["Our DFT code, r²SCAN single point with electric field gradients, 2 runs (8 atoms): 19 s (1,200 k-points) and 38 s (2,880 k-points) on 16 vCPUs (AMD EPYC).", "Our DFT code, r²SCAN single point (8 atoms, 576 k-points): 54 s on 4 vCPUs (AMD EPYC).", "Together these used 19 vCPU-minutes."]}}